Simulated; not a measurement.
{"material": "amorphous SiO₂/largely crystalline HfO₂ with an oxide layer of 50% Nb and 50% Sc, at 10.9×10¹⁴ cations/cm²", "family": "thinner and thicker dipole layers between amorphous silica and largely crystalline hafnia", "design": {"dopant": "Nb", "codopant": "Sc", "share": 50, "cations": 12}, "added_cations_1e14_per_cm2": {"Nb": 5.44, "Sc": 5.44}, "method": "Learned potentials made this structure. NEP89 quenched the two films, and PET-MAD relaxed them, and then, with every mass set to 25 u, melted the middle of the stack at 5000 K, held it at 3200 K for 4.5 ps, cooled it to 1400 K in 9 ps and then to 100 K, and relaxed it. r²SCAN at 500 eV (PAW, Γ point, dipole correction) then relaxed it for up to 12 steps, towards 0.12 eV/Å. Atoms tagged 0 stayed where the potentials put them, and those tagged 2 moved as one body. The undoped stacks' and crystalline oxides' values were calculated beforehand in the DFT code, with the same PAW files. A threshold shift is the vacuum step of a blank, which is the same stack with a layer of HfO₂, less this stack's. The blank's layer has as many cations as this one. What HSE06 adds to the blank is taken from a blank with eight. No cell was tested for whether bonds still join the silica to the hafnia.", "check_against_measurements": "At this dose the method failed its check. With La, Al and Y, mean shifts from the blank were 0.37 V off, where predicting no shift gives 0.29, though the three came out in the measured order. From the stack with no layer, which wasn't the check's zero, they were 0.20 V off. The measured values were interpolated or scaled from other doses, and the other elements and quantities are unchecked at this one. No measured shift was compared for Nb. Measured with Sc alone, in other stacks: −0.05 V for a whole film of its oxide, with fixed charge taken out (Adachi et al., ECS Transactions 11(4), 157, 2007).", "limits": "There is no silicon channel, gate metal or fixed charge, and the layer was put at the interface by hand. The potentials have no explicit long-range electrostatics. PET-MAD's energies favour large dipoles more than r²SCAN's do, so it probably exaggerates differences between layers. The slab's free faces can set its gap. The melt's height is fixed by an assumed volume for each oxide, which the added thickness mostly repeats.", "note": "This is one small glass. Its step scatters from glass to glass by 0.6 to 1.2 V, depending on the layer, so only the mean of many is a prediction. A state's shares are as the DFT code divides it among the atoms, and another division would give other shares.", "zero_of_the_shifts": "The blank only adds HfO₂ to HfO₂, which should shift nothing, yet its vacuum step lies 0.41 ± 0.05 V from that of the stack with no layer, for an unknown cause. So the zero of these shifts is unsure by about that much, and those from the blank were mostly more negative than the measured ones. This layer's mean shift is negative from the blank and positive from the stack with no layer, so the calculation doesn't show which way it moves a threshold.", "threshold_shift_of_all_cells_V": {"mean": -0.199, "standard_error": 0.065, "cells": 128, "mean_from_the_stack_with_no_layer": 0.211}, "r2SCAN": {"vacuum_step_hafnia_less_silica_eV": -0.808, "slab_gap_eV": 3.347, "highest_filled_state_shares": {"O": 0.95, "Si": 0.0, "Hf": 0.05, "Nb": 0.0, "Sc": 0.0}, "lowest_empty_state_shares": {"O": 0.31, "Si": 0.01, "Hf": 0.0, "Nb": 0.62, "Sc": 0.06}, "threshold_shift_V": -1.083, "largest_force_left_eV_per_angstrom": 0.116, "dopants": {"Nb": {"effective_coordination_number": 4.3, "oxygen_bond_angstrom": 1.892, "share_of_its_oxygens_on_Si": 0.28, "share_of_its_oxygens_on_Hf": 0.36}, "Sc": {"effective_coordination_number": 4.84, "oxygen_bond_angstrom": 2.081, "share_of_its_oxygens_on_Si": 0.12, "share_of_its_oxygens_on_Hf": 0.46}}, "Si_O_Si_bridges": 43, "oxygens_on_one_Si": 10, "O_O_bonds": 0}, "structure_from_the_learned_potentials": {"cell_angstrom": [10.5, 10.5, 31.0], "elements": "O Si O O O O O O Si Si O O O Si O O O Si O O Si O O O Si Si O Si Si Si Si O O O O O O Si Si O Si O Si O O O O O Si Si O O O Si O O O Si O O Si O Si O O Si Si O O O O O Hf O O O Hf O O O O O O O O O Hf O Hf O O O O O O O Hf O O O O O Hf O Hf O O O Hf O Hf Hf Hf O O O Hf O Hf Hf O O O Hf Hf O Hf O Hf O O Hf O O O Hf O Hf Hf Hf O Hf O O O Nb O Nb Sc Nb O Sc Sc O O Sc O O O O Nb O O O Nb O Sc O O O O Sc O O O O O O O Nb", "tags": "110000110001111101010001101100011000100010010101110001001001010101101000212111222211222212122122111221111212222212121111211221222122111112122111111111111111111111111111111111111111", "positions_angstrom": [[8.559, 4.56, 12.963], [0.785, 1.122, 9.55], [7.84, 9.416, 5.947], [8.157, 5.403, 7.736], [1.144, 0.239, 6.194], [3.814, 4.537, 5.934], [6.569, 8.399, 10.365], [6.854, 0.784, 9.953], [5.002, 1.686, 6.469], [2.759, 5.348, 6.897], [5.724, 2.92, 5.723], [7.559, 1.506, 13.338], [4.686, 10.093, 10.538], [4.499, 10.328, 12.142], [7.21, 6.322, 11.844], [8.445, 9.205, 12.943], [7.448, 3.324, 9.245], [8.692, 5.655, 11.715], [1.737, 1.59, 8.316], [3.058, 9.692, 12.553], [8.158, 5.497, 6.109], [0.932, 2.723, 5.996], [3.029, 6.828, 6.315], [9.057, 5.052, 10.229], [9.638, 8.499, 12.096], [9.995, 9.21, 8.999], [9.636, 8.691, 10.475], [1.409, 2.679, 11.927], [6.322, 9.556, 6.513], [4.019, 7.942, 6.931], [8.679, 4.283, 8.787], [5.436, 5.829, 10.205], [9.687, 6.851, 12.228], [1.177, 5.092, 6.796], [6.14, 9.698, 8.131], [0.122, 8.522, 5.951], [1.399, 1.262, 12.759], [4.744, 5.787, 8.793], [5.435, 4.437, 6.178], [9.903, 0.354, 9.049], [5.979, 7.071, 11.113], [5.652, 0.36, 5.853], [0.051, 3.935, 6.574], [4.517, 1.395, 12.535], [9.838, 3.474, 7.968], [5.21, 2.854, 10.446], [8.956, 8.503, 7.987], [1.546, 0.022, 10.513], [1.601, 10.272, 12.124], [6.259, 2.219, 9.387], [4.578, 7.365, 8.368], [5.369, 8.294, 6.099], [9.338, 4.465, 5.62], [9.379, 9.677, 16.712], [8.583, 6.984, 5.709], [2.973, 9.179, 6.84], [0.595, 2.415, 10.528], [1.333, 9.26, 6.798], [5.412, 1.902, 8.015], [2.913, 3.226, 11.676], [9.041, 8.372, 6.365], [4.724, 7.35, 12.094], [1.845, 1.586, 6.696], [0.189, 0.047, 16.795], [5.596, 4.886, 7.74], [4.501, 2.902, 11.902], [6.088, 9.841, 9.733], [3.397, 1.702, 6.286], [0.532, 9.172, 12.62], [3.217, 5.222, 8.48], [0.969, 8.95, 8.354], [6.674, 5.241, 5.479], [6.481, 7.746, 25.094], [1.341, 2.367, 21.354], [10.437, 6.007, 25.468], [4.125, 4.254, 19.822], [8.11, 9.516, 20.104], [9.33, 2.544, 21.896], [2.379, 9.503, 25.515], [5.184, 9.494, 25.464], [2.698, 4.248, 23.691], [10.478, 4.259, 23.504], [4.073, 9.4, 21.817], [6.626, 9.437, 21.536], [2.38, 5.997, 25.509], [7.953, 0.749, 23.703], [6.479, 0.746, 25.091], [7.625, 9.499, 25.521], [0.238, 4.242, 21.381], [10.484, 0.75, 23.508], [6.653, 5.95, 21.579], [10.43, 2.51, 25.458], [2.703, 0.748, 23.7], [9.362, 6.014, 21.836], [5.234, 7.74, 23.506], [7.956, 7.753, 23.71], [8.158, 5.934, 20.133], [6.579, 2.422, 21.306], [7.678, 2.348, 17.818], [5.227, 4.245, 23.498], [2.373, 2.502, 25.51], [5.864, 0.518, 15.418], [5.386, 0.732, 21.3], [9.338, 9.497, 21.869], [2.803, 2.635, 19.971], [10.486, 7.764, 23.515], [9.34, 4.225, 19.964], [7.95, 4.254, 23.698], [3.818, 5.997, 23.981], [7.621, 2.499, 25.509], [9.068, 6.003, 23.994], [1.23, 4.251, 25.088], [2.786, 5.984, 20.145], [5.233, 0.742, 23.503], [1.681, 7.702, 19.878], [5.183, 5.99, 25.46], [5.548, 7.695, 21.459], [6.175, 6.107, 17.2], [0.232, 7.762, 21.363], [6.835, 0.59, 17.407], [5.178, 2.498, 25.457], [6.57, 0.399, 19.494], [6.708, 7.553, 19.562], [1.236, 7.753, 25.098], [1.23, 0.752, 25.092], [4.081, 6.008, 21.792], [3.819, 9.498, 23.986], [7.626, 5.996, 25.519], [9.063, 2.503, 23.984], [6.835, 4.374, 19.523], [10.435, 9.511, 25.479], [3.814, 2.499, 23.98], [4.118, 2.536, 21.832], [8.581, 4.903, 15.616], [2.947, 0.911, 15.639], [10.5, 0.837, 21.462], [1.354, 6.017, 21.668], [6.476, 4.247, 25.086], [2.898, 9.393, 20.052], [9.072, 9.503, 23.998], [2.704, 7.751, 23.703], [5.493, 4.185, 21.292], [1.288, 9.775, 21.176], [8.266, 10.365, 15.704], [0.622, 3.777, 12.804], [7.228, 10.45, 13.981], [1.623, 4.369, 19.832], [4.48, 7.386, 14.011], [8.084, 2.574, 19.964], [3.983, 10.144, 16.571], [0.543, 5.557, 15.104], [1.297, 1.696, 16.63], [7.217, 4.315, 17.336], [8.602, 5.834, 18.022], [0.842, 5.987, 17.541], [4.469, 2.479, 15.794], [4.836, 1.268, 17.443], [6.032, 6.567, 14.449], [2.884, 3.568, 16.254], [5.227, 3.872, 12.962], [9.794, 6.263, 16.672], [6.061, 3.705, 15.735], [9.629, 8.103, 16.295], [4.025, 8.76, 15.243], [5.297, 7.351, 18.116], [5.621, 9.069, 17.37], [2.507, 5.47, 16.376], [3.797, 0.751, 20.035], [10.435, 2.757, 15.401], [3.597, 6.407, 17.883], [5.652, 9.631, 13.056], [6.65, 4.664, 14.074], [2.975, 9.536, 17.965], [4.243, 7.758, 19.881], [3.262, 6.196, 14.611], [9.272, 7.763, 19.962], [1.814, 1.902, 18.457], [8.364, 9.674, 18.01], [9.196, 0.769, 19.966], [10.076, 4.162, 14.355]]}, "structure_after_r2SCAN": {"cell_angstrom": [10.5, 10.5, 31.0], "elements": "O Si O O O O O O Si Si O O O Si O O O Si O O Si O O O Si Si O Si Si Si Si O O O O O O Si Si O Si O Si O O O O O Si Si O O O Si O O O Si O O Si O Si O O Si Si O O O O O Hf O O O Hf O O O O O O O O O Hf O Hf O O O O O O O Hf O O O O O Hf O Hf O O O Hf O Hf Hf Hf O O O Hf O Hf Hf O O O Hf Hf O Hf O Hf O O Hf O O O Hf O Hf Hf Hf O Hf O O O Nb O Nb Sc Nb O Sc Sc O O Sc O O O O Nb O O O Nb O Sc O O O O Sc O O O O O O O Nb", "tags": "110000110001111101010001101100011000100010010101110001001001010101101000212111222211222212122122111221111212222212121111211221222122111112122111111111111111111111111111111111111111", "positions_angstrom": [[8.657, 4.5, 12.818], [0.8, 1.101, 9.546], [7.84, 9.416, 5.947], [8.157, 5.403, 7.736], [1.144, 0.239, 6.194], [3.814, 4.537, 5.934], [6.682, 8.406, 10.305], [6.9, 0.781, 9.926], [5.002, 1.686, 6.469], [2.759, 5.348, 6.897], [5.724, 2.92, 5.723], [7.708, 1.452, 12.858], [4.72, 10.074, 10.47], [4.571, 10.29, 12.077], [7.307, 6.315, 11.772], [8.533, 9.111, 12.878], [7.448, 3.324, 9.245], [8.79, 5.64, 11.645], [1.737, 1.59, 8.316], [3.133, 9.658, 12.511], [8.158, 5.497, 6.109], [0.932, 2.723, 5.996], [3.029, 6.828, 6.315], [9.139, 5.066, 10.163], [9.747, 8.44, 12.068], [9.995, 9.21, 8.999], [9.698, 8.642, 10.457], [1.474, 2.66, 11.877], [6.322, 9.556, 6.513], [4.019, 7.942, 6.931], [8.679, 4.283, 8.787], [5.537, 5.809, 10.15], [9.808, 6.795, 12.194], [1.177, 5.092, 6.796], [6.14, 9.698, 8.131], [0.122, 8.522, 5.951], [1.463, 1.248, 12.727], [4.744, 5.787, 8.793], [5.435, 4.437, 6.178], [9.903, 0.354, 9.049], [6.079, 7.074, 11.026], [5.652, 0.36, 5.853], [0.051, 3.935, 6.574], [4.573, 1.339, 12.5], [9.838, 3.474, 7.968], [5.294, 2.862, 10.489], [8.956, 8.503, 7.987], [1.585, 0.004, 10.49], [1.671, 10.253, 12.099], [6.278, 2.209, 9.383], [4.578, 7.365, 8.368], [5.369, 8.294, 6.099], [9.338, 4.465, 5.62], [9.705, 9.907, 16.334], [8.583, 6.984, 5.709], [2.973, 9.179, 6.84], [0.621, 2.394, 10.509], [1.333, 9.26, 6.798], [5.412, 1.902, 8.015], [2.986, 3.178, 11.627], [9.041, 8.372, 6.365], [4.794, 7.388, 11.935], [1.845, 1.586, 6.696], [0.564, 0.198, 16.389], [5.596, 4.886, 7.74], [4.556, 2.856, 11.924], [6.143, 9.838, 9.715], [3.397, 1.702, 6.286], [0.623, 9.136, 12.594], [3.217, 5.222, 8.48], [0.969, 8.95, 8.354], [6.674, 5.241, 5.479], [6.94, 7.939, 24.746], [1.788, 2.57, 21.01], [10.896, 6.2, 25.119], [4.564, 4.426, 19.473], [8.557, 9.728, 19.758], [9.778, 2.735, 21.54], [2.838, 9.696, 25.166], [5.643, 9.688, 25.115], [3.156, 4.441, 23.342], [10.937, 4.452, 23.156], [4.529, 9.595, 21.488], [7.072, 9.637, 21.179], [2.839, 6.19, 25.16], [8.412, 0.942, 23.355], [6.938, 0.939, 24.742], [8.084, 9.692, 25.172], [0.681, 4.434, 21.022], [10.943, 0.943, 23.159], [7.104, 6.16, 21.258], [10.888, 2.703, 25.11], [3.162, 0.941, 23.351], [9.816, 6.216, 21.487], [5.693, 7.933, 23.157], [8.415, 7.946, 23.361], [8.59, 6.143, 19.814], [7.023, 2.633, 21.0], [8.08, 2.58, 17.508], [5.686, 4.438, 23.15], [2.832, 2.695, 25.161], [6.126, 0.706, 15.105], [5.835, 0.943, 20.97], [9.776, 9.7, 21.512], [3.244, 2.816, 19.631], [10.945, 7.957, 23.166], [9.764, 4.426, 19.621], [8.409, 4.447, 23.349], [4.277, 6.19, 23.633], [8.079, 2.692, 25.161], [9.527, 6.196, 23.645], [1.689, 4.444, 24.739], [3.222, 6.171, 19.798], [5.692, 0.935, 23.154], [2.121, 7.905, 19.577], [5.642, 6.184, 25.111], [5.992, 7.895, 21.118], [6.555, 6.378, 16.897], [0.667, 7.954, 21.022], [7.19, 0.849, 17.112], [5.637, 2.691, 25.108], [7.023, 0.671, 19.182], [7.11, 7.754, 19.207], [1.694, 7.946, 24.749], [1.689, 0.945, 24.744], [4.533, 6.198, 21.438], [4.278, 9.692, 23.638], [8.084, 6.189, 25.17], [9.522, 2.696, 23.636], [7.246, 4.573, 19.224], [10.894, 9.704, 25.13], [4.273, 2.692, 23.631], [4.556, 2.737, 21.481], [8.77, 5.132, 15.333], [3.271, 1.092, 15.343], [10.95, 1.037, 21.118], [1.794, 6.193, 21.314], [6.934, 4.44, 24.738], [3.324, 9.594, 19.773], [9.531, 9.696, 23.65], [3.163, 7.944, 23.354], [5.922, 4.392, 20.96], [1.728, 9.97, 20.887], [8.576, 10.649, 15.377], [0.724, 3.819, 12.684], [7.4, 10.521, 13.743], [2.056, 4.559, 19.445], [4.654, 7.549, 13.86], [8.518, 2.749, 19.646], [4.333, 10.407, 16.34], [0.778, 5.634, 14.929], [1.639, 1.889, 16.362], [7.527, 4.533, 17.118], [8.959, 6.028, 17.716], [1.147, 6.407, 17.266], [4.719, 2.708, 15.329], [5.2, 1.538, 17.123], [6.191, 6.685, 14.246], [3.126, 3.716, 15.95], [5.214, 3.743, 13.113], [10.108, 6.531, 16.362], [6.318, 3.898, 15.583], [9.863, 8.331, 15.876], [4.363, 8.876, 15.166], [5.672, 7.62, 17.792], [6.024, 9.375, 17.13], [2.769, 5.637, 16.202], [4.247, 0.943, 19.712], [10.579, 2.879, 15.299], [3.968, 6.568, 17.611], [5.762, 9.591, 12.928], [6.819, 4.806, 13.916], [3.344, 9.742, 17.712], [4.667, 7.963, 19.555], [3.415, 6.383, 14.452], [9.697, 7.966, 19.616], [2.188, 2.011, 18.182], [8.751, 9.916, 17.668], [9.652, 0.965, 19.612], [10.22, 4.258, 14.243]]}, "run_times": ["melt and quench of 2 cells with the learned potential PET-MAD, 64 runs (180 atoms): 2,268 to 5,567 s each on 4 vCPUs (AMD EPYC, Intel Xeon).", "r²SCAN relaxation, 128 runs (180 atoms): 93 to 1,139 s each on 16 vCPUs (AMD EPYC, Intel Xeon).", "HSE06 single point, 4 runs (180 atoms): 490 to 1,133 s each on 16 vCPUs (AMD EPYC, Intel Xeon)."]}